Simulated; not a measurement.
{"formula": "TaFeNi2", "space_group": "P4/mmm", "property": "plasma frequency and Fermi velocity", "method": {"name": "r²SCAN", "program": "The DFT code and BoltzTraP2 26.3.1", "known_error": "In our tests on 28 metals, its plasma frequencies missed the measured ones by 13% in the median and were mostly too high, most of all in the magnets Fe and FeSn, at 1.7 and 2.6 times the measured."}, "notes": ["BoltzTraP2 interpolated the bands from 2366 irreducible k-points. The sums over the Fermi surface are at 300 K, without spin–orbit coupling. The plasma frequency is Drude's, unscreened. All electrons are taken to have one mean free path λ, which isn't calculated. Correlations that make electrons heavier are left out.", "These are the figures of the magnetic order that is given, and can change much with that order.", "The remaining notes are on the crystal's structure and ground state.", "r²SCAN puts the magnetic metals Cr, Fe and Co too low in energy beside many of their compounds, so one that has been made can seem unstable, most of all where that element is among its competing phases.", "r²SCAN can give a metal moments that are too large, or that the real one lacks, and can choose the wrong order."], "structure": {"cell": {"a": 3.635, "c": 3.694}, "sites": [["Ta", "1a", 0, 0, 0], ["Fe", "1c", 0.5, 0.5, 0], ["Ni", "2e", 0, 0.5, 0.5]], "relaxed_in": "r²SCAN", "starting_structure": "a calculated one from the Alexandria database"}, "values": {"plasma_frequency_eV": 3.46, "rms_fermi_velocity_1e5_m_per_s": 3.53, "resistivity_times_mean_free_path_1e-16_ohm_m2": 17.1, "lowest_plasma_frequency_eV": 3.45, "highest_plasma_frequency_eV": 3.49, "resistivity_times_mean_free_path_along_best_axis_1e-16_ohm_m2": 16.9, "resistivity_times_mean_free_path_along_worst_axis_1e-16_ohm_m2": 17.4, "spin_polarisation_of_current_percent": -50}, "ground_state": {"method": "r²SCAN", "program": "dft", "energy_above_hull_meV_per_atom": 118, "magnetic_order": "ferromagnetic"}, "notes_on_the_results": {"notes": ["The plasma frequency is 3.45 eV in the ab plane and 3.49 along c, with a root mean square of 3.46.", "The resistivity times λ is 16.9 × 10⁻¹⁶ Ω m² in the ab plane and 17.4 along c, with a harmonic mean of 17.1.", "The mean plasma frequency is 1.73 eV for the majority spin and 3.00 eV for the minority spin, which add in squares. In these sums the two spins have 0.02 and 0.43 states per eV and atom, with root-mean-square velocities of 9.03 and 3.12 × 10⁵ m/s. With one relaxation time, the current's spin polarisation is 50%, in favour of the minority spin.", "The remaining notes are on the crystal's structure and ground state.", "Another structure of this formula, one built by analogy with a form of TaCoNi₂, in space group Amm2, lies 23 meV per atom below the crystal."]}, "run_times": {"this_property": ["r²SCAN single point with band energies, 9 runs (4 atoms, 4,500 k-points, spin-polarised): from 9 s (bands at 360 k-points) to 23 s (bands at 320 k-points) on 16 vCPUs, summing to 1.9 min.", "BoltzTraP2, band interpolation and Boltzmann transport, 4 runs (4 atoms, 9 bands): from 16 s (150 irreducible k-points) to 59 s (2,366 irreducible k-points) on 4 vCPUs (Intel Xeon), summing to 2.1 min.", "Together these used 39 vCPU-minutes."]}}